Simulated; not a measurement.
{"formula": "Ta2Ni2Rh", "space_group": "P4/mbm", "property": "plasma frequency and Fermi velocity", "method": {"name": "r²SCAN", "program": "The DFT code and BoltzTraP2 26.3.1", "known_error": "In our tests on 28 metals, its plasma frequencies missed the measured ones by 13% in the median and were mostly too high, most of all in the magnets Fe and FeSn, at 1.7 and 2.6 times the measured."}, "notes": ["BoltzTraP2 interpolated the bands from 150 irreducible k-points. The sums over the Fermi surface are at 300 K, without spin–orbit coupling. The plasma frequency is Drude's, unscreened. All electrons are taken to have one mean free path λ, which isn't calculated. Correlations that make electrons heavier are left out."], "structure": {"cell": {"a": 6.714, "c": 3.109}, "sites": [["Ta", "4g", 0.1762, 0.6762, 0], ["Ni", "4h", 0.3753, 0.8753, 0.5], ["Rh", "2b", 0, 0, 0.5]], "relaxed_in": "r²SCAN", "starting_structure": "a calculated one from the Alexandria database"}, "values": {"plasma_frequency_eV": 3.35, "rms_fermi_velocity_1e5_m_per_s": 4.25, "resistivity_times_mean_free_path_1e-16_ohm_m2": 18.9, "lowest_plasma_frequency_eV": 2.51, "highest_plasma_frequency_eV": 4.6, "resistivity_times_mean_free_path_along_best_axis_1e-16_ohm_m2": 10.1, "resistivity_times_mean_free_path_along_worst_axis_1e-16_ohm_m2": 33.7}, "ground_state": {"method": "r²SCAN", "program": "dft", "energy_above_hull_meV_per_atom": 21, "magnetic_order": "none"}, "notes_on_the_results": {"notes": ["The plasma frequency is 2.51 eV in the ab plane and 4.60 along c, with a root mean square of 3.35. On their own k-mesh, these sums have 0.33 states per eV and atom at the Fermi level.", "The resistivity times λ is 33.7 × 10⁻¹⁶ Ω m² in the ab plane and 10.1 along c, with a harmonic mean of 18.9."]}, "run_times": {"this_property": ["r²SCAN single point with band energies (10 atoms, 350 k-points, bands at 66 k-points): 20 s on 4 vCPUs (AMD EPYC).", "r²SCAN single point with band energies, 2 runs (10 atoms, 350 k-points): 11 s (bands at 150 k-points) and 15 s (bands at 320 k-points) on 16 vCPUs (AMD EPYC).", "BoltzTraP2, band interpolation and Boltzmann transport, 2 runs (10 atoms, 8 bands): 3 s (66 irreducible k-points) and 3 s (150 irreducible k-points) on 4 vCPUs (Intel Xeon).", "Together these used 8.7 vCPU-minutes."]}}